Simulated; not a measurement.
{"formula": "LiNbO2F2", "space_group": "P2_1/c", "property": "effective masses", "method": {"name": "r²SCAN without spin–orbit coupling or phonons, as the bare bands' conductivity masses, averaged over each edge's carriers at 300 K", "program": "The DFT code and BoltzTraP2 26.3.1"}, "notes": ["A carrier's mass is the harmonic mean over directions.", "The distance to the next band is the least at one k-point, among the states within 0.1 eV of the edge.", "Coordinates of k are in the reciprocal axes of the conventional cell.", "The remaining notes are on the crystal's structure and ground state.", "In a wide-gap oxide of Ti, V, Nb, Ta, Mo or W, the gap in r²SCAN is typically 0 to 15% below the measured edge of absorption, by our tests."], "caution": "Some of these results are doubtful; see the notes after them.", "structure": {"cell": {"a": 7.449, "b": 5.031, "c": 7.406, "beta": 102.43}, "sites": [["Li", "4e", 0.1487, 0.2395, 0.3341], ["Nb", "4e", 0.3323, 0.7325, 0.1619], ["O", "4e", 0.3052, 0.605, 0.929], ["O", "4e", 0.4433, 0.0743, 0.8016], ["F", "4e", 0.0892, 0.5778, 0.1925], ["F", "4e", 0.1889, 0.0644, 0.0825]], "relaxed_in": "r²SCAN", "starting_structure": "a calculated one from the Materials Project"}, "values": {"electron_mass_mₑ": 5.1, "electron_masses_by_direction_mₑ": {"along b": 2.2, "at 2° from c": 11, "at 2° from the normal to the bc plane": 22}, "electron_density_of_states_mass_mₑ": 5.7, "effective_density_of_conduction_states_at_300_K_per_cm3": 3.4e+20, "conduction_bottom_at": "zone-boundary point k = (0.5, 0, 0)", "distance_to_the_next_conduction_band_eV": 0.0, "hole_mass_mₑ": 6.1, "hole_masses_by_direction_mₑ": {"along b": 4.2, "at 2° from c": 4.7, "at 2° from the normal to the bc plane": 27}, "hole_density_of_states_mass_mₑ": 14, "effective_density_of_valence_states_at_300_K_per_cm3": 1.3e+21, "valence_top_at": "near k = (0.47, 0.46, 0.01)", "distance_to_the_next_valence_band_eV": 0.0}, "ground_state": {"method": "r²SCAN", "program": "dft", "energy_above_hull_meV_per_atom": 9, "magnetic_order": "none"}, "notes_on_the_results": {"on_the_method": {"known_error": "We have no test on bands as narrow as its electrons' and holes', whose masses depend strongly on the functional, and whose real carriers often hop as small polarons."}}, "run_times": {"this_property": ["r²SCAN single point with band energies, 6 runs (24 atoms, 36 k-points): from 4 s (bands at 65 k-points) to 50 s (bands at 261 k-points) on 16 vCPUs, summing to 96 s.", "r²SCAN single point with band energies (24 atoms, 36 k-points, bands at 1 k-point): 10 s on 4 vCPUs (Intel Xeon).", "BoltzTraP2, band interpolation and Boltzmann transport (24 atoms, 9 bands, 611 irreducible k-points): 29 s on 4 vCPUs (Intel Xeon).", "Together these used 28 vCPU-minutes."]}}